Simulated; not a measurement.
{"formula": "Ti4TaAl5", "space_group": "P4/mmm", "property": "orbital make-up of the electronic states", "method": {"name": "r²SCAN, with Löwdin's projections of the states", "program": "our DFT code", "known_error": "In our tests on 61 crystals, our DFT code and VASP agreed within 0.05 eV on a centre and 1 point on a share nine times in ten, but another choice of orbitals often changes a share by 10 to 60% of itself, and typically moves a centre by 0.1 eV, or by 0.3 for an early metal's d and 0.7 for a metal's p."}, "notes": ["Our DFT code projects the states on free atoms' orbitals, made orthogonal by Löwdin's method, and our own script averages over energy, so counts and shares are approximate.", "A shell's centre is the mean energy of the middle 80% of its filled states, over all its element's atoms, and its marks are the means around their 10% and 90% points. Its count includes its share of the bonds, so a formally empty shell has one too.", "Energies are from the Fermi level, and states are counted down to −17 eV. A shell may have gaps between its marks, so its centre is a mean and needn't be a level. Weight in a distant band can pull a mark far out, and the centre too.", "Densities of states are of both spins, and are converged to about 5%, except beside narrow peaks and in dips. Those at the Fermi level are averaged over about 0.1 eV, so beside a steep edge they take in its tail.", "The rest of the states lies in shells that aren't named, such as most elements' outer s, or in no orbital, as between the atoms. Most metals' empty p shells aren't projected on, so their neighbours' counts and shares take in part of that weight.", "These states are calculated without spin–orbit coupling, which would split Ta 5d."], "structure": {"cell": {"a": 2.816, "c": 20.383}, "sites": [["Ti", "2g", 0, 0, 0.2024], ["Ti", "2g", 0, 0, 0.4008], ["Ta", "1a", 0, 0, 0], ["Al", "1d", 0.5, 0.5, 0.5], ["Al", "2h", 0.5, 0.5, 0.1021], ["Al", "2h", 0.5, 0.5, 0.3014]], "relaxed_in": "r²SCAN", "starting_structure": "a calculated one from the Alexandria database"}, "values": {"filled_shells": {"Ti 3d": {"electrons_per_atom": 3.0, "centre_eV": -1.36, "lower_mark_eV": -3.8, "upper_mark_eV": -0.2}, "Ta 5d": {"electrons_per_atom": 4.1, "centre_eV": -2.45, "lower_mark_eV": -5.4, "upper_mark_eV": -0.6}, "Al 3p": {"electrons_per_atom": 2.4, "centre_eV": -3.12, "lower_mark_eV": -6.8, "upper_mark_eV": -0.9}}, "states_at_the_fermi_level_per_eV_per_atom": 0.7, "mean_states_per_eV_per_atom_in_ranges_from_the_fermi_level": {"−1.5 to 0 eV": 0.71, "−0.3 to 0 eV": 0.83, "0 to 0.3 eV": 0.68, "0 to 1.5 eV": 0.67}, "shares_at_the_fermi_level_percent": {"Ti 3d": 71, "Al 3p": 12, "Ta 5d": 9, "the rest": 8}, "states_at_the_fermi_level_per_eV_per_atom_of_its_element": {"Ti 3d": 1.24, "Ta 5d": 0.62, "Al 3p": 0.17}}, "ground_state": {"method": "r²SCAN", "program": "our DFT code", "energy_above_hull_meV_per_atom": 16, "magnetic_order": "none"}, "notes_on_the_results": {"notes": ["Within 1.5 eV of the Fermi level the density of states, per eV and atom and averaged over about 0.1 eV, is highest (1.00) at −0.35 eV. It stays above half of that from −2.58 to +0.38 eV, which reaches beyond those 1.5 eV. Within 1.5 eV of the Fermi level it is lowest (0.47) at +0.45 eV."]}, "run_times": {"this_property": ["Our DFT code, r²SCAN single point with density of states (10 atoms, 507 k-points, 2,116-point k-mesh for the density of states): 16 s on 16 vCPUs (AMD EPYC)."]}}